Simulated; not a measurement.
{"material": "amorphous Al₀.₈P₀.₂O₁.₇ on Si", "family": "amorphous insulators on silicon, germanium and other cubic channels", "design": {"channel": "Si", "host": "Al", "guest": "P", "share": 0.2, "nitrogen": 0}, "what": "one cell of amorphous Al₀.₈P₀.₂O₁.₇", "formula": "Al35O75P9", "method": "Quenched from the melt with the learned potential PET-MAD, which also gave the vibrations, and relaxed with its cell in r²SCAN (our DFT code). The gap with vibrations is from one snapshot, so its difference from the gap at rest is noisy. A gap is at Γ. It passes over one filled level for every 20 anions, and up to as many empty ones that are spread over fewer than ten atoms. Our DFT code is version 0.2.0, and VASP is version 6.6.1, in our patched build r10. PET-MAD gives forces in two ways, as the gradient of its energy and by a quicker direct prediction, which needn't agree with it. This cell was quenched with the gradient, and the glasses in the method's own check against measurements with the direct forces. The optical permittivity is from r²SCAN in VASP.", "check_against_measurements": {"summary": "This method failed its check, against internal photoemission from one group on 12 channels and photoemission from seven groups on silicon. Between channels, a change in the insulator's conduction edge over the channel's valence edge was 0.68 eV off (root mean square), where 0.5 was allowed and predicting no change gives 0.70. A change of insulator was 0.69 eV off for electrons, against 0.64, and 0.87 for holes, against 0.92. Without silica, both were about twice as far off as predicting no change. Against internal photoemission, the conduction edges of insulators other than silica lay 0.5 eV too low on silicon, on average, and 0.5 eV too high on germanium. Barriers for holes were 0.7 eV too high on average, and Al₂O₃'s and HfO₂'s on silicon 0.9 to 2.3 eV too high. Nine of the alloy channels weren't compared, SiGe among them. The channel's gap, which the barrier for electrons subtracts, is unchecked, as are the density, the permittivity and the bonds.", "properties": {}}, "caveats": ["By our own rule, a cell is partly crystallised if its cations' strongest Bragg peak is over half a perfect crystal's. Glassy ones have 0.15 to 0.4 of it, and some lie between.", "The hybrid's gaps of these glasses can miss those of real films by about 2 eV either way. Silica's is 9.9 eV against a measured 8.9 (Afanas'ev and Stesmans, 2000)."], "quench_ps": 14.4, "partly_crystallised": false, "density_g_cm3": 2.506, "optical_permittivity_zz": 2.32, "gap_ev": {"r2scan": 4.367, "hse06": 5.448, "dielectric_dependent_pbe0": 8.019, "dielectric_dependent_pbe0_with_vibrations": 7.784}, "cations": {"Al": {"anions_around": 4.257, "median_bond_angstrom": 1.785}, "P": {"anions_around": 4.0, "median_bond_angstrom": 1.525}}, "largest_force_left_ev_angstrom": 0.032, "structure_from_learned_potential": {"lattice_angstrom": [[11.719, 0.0, 0.0], [0.0, 11.719, 0.0], [0.0, 0.0, 11.719]], "sites_fractional": [["Al", 0.6372, 0.233, 0.6918], ["O", 0.4838, 0.9552, 0.0641], ["Al", 0.6852, 0.3796, 0.2149], ["O", 0.3629, 0.1906, 0.5833], ["O", 0.4793, 0.7664, 0.5043], ["O", 0.8274, 0.7844, 0.7563], ["O", 0.368, 0.4328, 0.6522], ["Al", 0.8426, 0.4189, 0.3925], ["O", 0.0106, 0.9682, 0.7078], ["Al", 0.6785, 0.5692, 0.5569], ["O", 0.2763, 0.2544, 0.7976], ["O", 0.1055, 0.0301, 0.8805], ["O", 0.3393, 0.045, 0.9409], ["O", 0.0748, 0.0253, 0.1447], ["P", 0.2126, 0.2301, 0.3119], ["O", 0.4506, 0.4958, 0.8625], ["O", 0.6624, 0.4949, 0.6902], ["O", 0.6669, 0.4872, 0.1077], ["O", 0.8882, 0.8483, 0.5573], ["O", 0.1338, 0.4631, 0.5591], ["O", 0.9917, 0.484, 0.3844], ["O", 0.1723, 0.7914, 0.7651], ["O", 0.7967, 0.4764, 0.5248], ["O", 0.1626, 0.2974, 0.4106], ["O", 0.3059, 0.6432, 0.9243], ["Al", 0.7076, 0.4749, 0.9559], ["P", 0.3743, 0.5356, 0.9591], ["O", 0.7482, 0.1414, 0.0605], ["Al", 0.9656, 0.9881, 0.234], ["Al", 0.0211, 0.6986, 0.05], ["P", 0.789, 0.8076, 0.6317], ["O", 0.3247, 0.7812, 0.2034], ["Al", 0.5067, 0.4764, 0.7257], ["O", 0.2106, 0.1036, 0.344], ["O", 0.6503, 0.6078, 0.9289], ["O", 0.1791, 0.5563, 0.7326], ["Al", 0.3786, 0.2879, 0.6881], ["Al", 0.9712, 0.9715, 0.5399], ["O", 0.1688, 0.6548, 0.2878], ["O", 0.2597, 0.0227, 0.7162], ["O", 0.0644, 0.6207, 0.9288], ["Al", 0.0962, 0.159, 0.0907], ["Al", 0.9086, 0.2145, 0.6626], ["O", 0.9668, 0.6068, 0.1644], ["Al", 0.5888, 0.9675, 0.7111], ["O", 0.9609, 0.1587, 0.7902], ["O", 0.9207, 0.5001, 0.7497], ["O", 0.9039, 0.7715, 0.9997], ["Al", 0.4598, 0.2208, 0.2334], ["O", 0.0776, 0.3973, 0.8526], ["Al", 0.191, 0.971, 0.41], ["O", 0.5351, 0.1734, 0.3536], ["O", 0.6836, 0.3294, 0.362], ["O", 0.7349, 0.1264, 0.4065], ["Al", 0.157, 0.9132, 0.6893], ["Al", 0.2359, 0.1109, 0.8535], ["Al", 0.8032, 0.4368, 0.6743], ["Al", 0.2606, 0.5234, 0.6068], ["Al", 0.8308, 0.8468, 0.8909], ["Al", 0.4655, 0.9058, 0.4565], ["O", 0.3356, 0.6118, 0.5104], ["O", 0.8736, 0.8788, 0.2086], ["Al", 0.2059, 0.3362, 0.9077], ["Al", 0.357, 0.0481, 0.5989], ["Al", 0.1851, 0.6649, 0.8356], ["O", 0.9093, 0.1101, 0.5578], ["O", 0.787, 0.4908, 0.276], ["O", 0.1321, 0.7721, 0.1151], ["O", 0.5329, 0.7638, 0.0827], ["O", 0.718, 0.871, 0.9904], ["O", 0.8583, 0.5018, 0.9939], ["O", 0.1816, 0.2067, 0.9771], ["O", 0.1192, 0.933, 0.5386], ["O", 0.574, 0.286, 0.1544], ["O", 0.9763, 0.0149, 0.386], ["O", 0.448, 0.5577, 0.0639], ["O", 0.2858, 0.4388, 0.9818], ["O", 0.5521, 0.5706, 0.4753], ["O", 0.5215, 0.3188, 0.7339], ["Al", 0.4593, 0.8488, 0.185], ["O", 0.6407, 0.0996, 0.7446], ["P", 0.8494, 0.1949, 0.1232], ["P", 0.4322, 0.0727, 0.0247], ["P", 0.9909, 0.0364, 0.8207], ["O", 0.4837, 0.623, 0.6655], ["O", 0.9203, 0.2897, 0.4135], ["P", 0.1984, 0.7708, 0.2274], ["P", 0.46, 0.6444, 0.5385], ["O", 0.9557, 0.2064, 0.0503], ["O", 0.9976, 0.3285, 0.6222], ["O", 0.8121, 0.3128, 0.1631], ["O", 0.6963, 0.8962, 0.6321], ["O", 0.732, 0.6826, 0.1424], ["O", 0.3927, 0.1274, 0.1359], ["O", 0.896, 0.9807, 0.8872], ["O", 0.3341, 0.2754, 0.2922], ["O", 0.1404, 0.2502, 0.2048], ["Al", 0.0427, 0.5791, 0.2885], ["Al", 0.8159, 0.5573, 0.1427], ["O", 0.6137, 0.2416, 0.5407], ["O", 0.4931, 0.98, 0.5924], ["P", 0.6401, 0.214, 0.4187], ["O", 0.5252, 0.1423, 0.9678], ["Al", 0.7972, 0.8107, 0.108], ["O", 0.7819, 0.29, 0.6916], ["Al", 0.6332, 0.2329, 0.0165], ["Al", 0.9722, 0.5016, 0.8956], ["Al", 0.5934, 0.6249, 0.0664], ["Al", 0.0652, 0.4467, 0.7003], ["O", 0.6787, 0.3363, 0.9238], ["O", 0.7461, 0.6974, 0.5777], ["O", 0.3249, 0.9608, 0.475], ["O", 0.5, 0.9029, 0.3129], ["Al", 0.8853, 0.1419, 0.4032], ["O", 0.1576, 0.8646, 0.3081], ["O", 0.88, 0.1244, 0.2325], ["Al", 0.0497, 0.3654, 0.4761], ["Al", 0.5698, 0.8606, 0.9669], ["O", 0.5444, 0.8897, 0.8287]]}, "structure_after_r2scan": {"lattice_angstrom": [[11.628, -0.223, 0.124], [-0.223, 12.048, 0.126], [0.124, 0.126, 11.467]], "sites_fractional": [["Al", 0.6342, 0.2338, 0.6988], ["O", 0.4838, 0.9517, 0.0628], ["Al", 0.6841, 0.3772, 0.2119], ["O", 0.3677, 0.1879, 0.5782], ["O", 0.4875, 0.7719, 0.5222], ["O", 0.8304, 0.787, 0.7596], ["O", 0.3707, 0.429, 0.645], ["Al", 0.8423, 0.4134, 0.3904], ["O", 0.0139, 0.9737, 0.7098], ["Al", 0.6877, 0.5732, 0.557], ["O", 0.2724, 0.2543, 0.7931], ["O", 0.1038, 0.0347, 0.8861], ["O", 0.3351, 0.0443, 0.9473], ["O", 0.0631, 0.0256, 0.1447], ["P", 0.2107, 0.2234, 0.3143], ["O", 0.449, 0.4867, 0.8648], ["O", 0.6646, 0.4922, 0.69], ["O", 0.6612, 0.4865, 0.1079], ["O", 0.8943, 0.8531, 0.5566], ["O", 0.1421, 0.4571, 0.5507], ["O", 0.9961, 0.4755, 0.3786], ["O", 0.1734, 0.7933, 0.7613], ["O", 0.7999, 0.4794, 0.5213], ["O", 0.1591, 0.2792, 0.4196], ["O", 0.3076, 0.6352, 0.9149], ["Al", 0.7023, 0.478, 0.9527], ["P", 0.3702, 0.5315, 0.9583], ["O", 0.7443, 0.1455, 0.0536], ["Al", 0.9501, 0.9918, 0.2367], ["Al", 0.0227, 0.7027, 0.0444], ["P", 0.7928, 0.8103, 0.633], ["O", 0.3254, 0.7822, 0.2026], ["Al", 0.5074, 0.4704, 0.7256], ["O", 0.2174, 0.0994, 0.3423], ["O", 0.6484, 0.6071, 0.9262], ["O", 0.1812, 0.5604, 0.7215], ["Al", 0.3777, 0.2866, 0.6797], ["Al", 0.9727, 0.9804, 0.5419], ["O", 0.1626, 0.6616, 0.291], ["O", 0.2638, 0.0241, 0.7185], ["O", 0.0644, 0.6236, 0.9238], ["Al", 0.091, 0.1572, 0.0926], ["Al", 0.9055, 0.2163, 0.666], ["O", 0.9649, 0.6113, 0.1618], ["Al", 0.596, 0.9707, 0.7097], ["O", 0.9643, 0.1596, 0.7914], ["O", 0.9237, 0.4991, 0.7454], ["O", 0.9061, 0.7765, 0.0034], ["Al", 0.4568, 0.2157, 0.2355], ["O", 0.0783, 0.4007, 0.8524], ["Al", 0.2016, 0.9683, 0.4077], ["O", 0.529, 0.1719, 0.3594], ["O", 0.683, 0.3256, 0.362], ["O", 0.7267, 0.1275, 0.4156], ["Al", 0.1586, 0.9167, 0.6894], ["Al", 0.2374, 0.1134, 0.8563], ["Al", 0.8046, 0.4346, 0.6726], ["Al", 0.2679, 0.5208, 0.599], ["Al", 0.8333, 0.8488, 0.8938], ["Al", 0.4733, 0.9042, 0.4611], ["O", 0.3471, 0.6137, 0.5052], ["O", 0.8588, 0.8808, 0.2176], ["Al", 0.2032, 0.3343, 0.9061], ["Al", 0.3652, 0.0491, 0.5973], ["Al", 0.1888, 0.6652, 0.8259], ["O", 0.9069, 0.112, 0.5639], ["O", 0.79, 0.4849, 0.2719], ["O", 0.1336, 0.7762, 0.1116], ["O", 0.5323, 0.7612, 0.083], ["O", 0.7181, 0.8673, 0.9935], ["O", 0.8552, 0.5053, 0.991], ["O", 0.1837, 0.2068, 0.98], ["O", 0.1204, 0.9415, 0.5368], ["O", 0.5718, 0.2831, 0.153], ["O", 0.9649, 0.0217, 0.3875], ["O", 0.4412, 0.5583, 0.0653], ["O", 0.2779, 0.4369, 0.9857], ["O", 0.564, 0.5861, 0.4725], ["O", 0.5177, 0.3161, 0.7364], ["Al", 0.4634, 0.8455, 0.1865], ["O", 0.6446, 0.1012, 0.7461], ["P", 0.8447, 0.1969, 0.1204], ["P", 0.4322, 0.067, 0.0286], ["P", 0.9913, 0.0405, 0.8227], ["O", 0.4867, 0.6156, 0.6698], ["O", 0.9156, 0.288, 0.4141], ["P", 0.1974, 0.7745, 0.2269], ["P", 0.4698, 0.6486, 0.542], ["O", 0.9555, 0.2089, 0.0482], ["O", 0.9957, 0.3306, 0.6222], ["O", 0.8091, 0.3113, 0.1583], ["O", 0.7015, 0.896, 0.6331], ["O", 0.7285, 0.6781, 0.1442], ["O", 0.3957, 0.1134, 0.1459], ["O", 0.8916, 0.9839, 0.8889], ["O", 0.3316, 0.2753, 0.2872], ["O", 0.1336, 0.2429, 0.2102], ["Al", 0.04, 0.579, 0.2856], ["Al", 0.8126, 0.5592, 0.1393], ["O", 0.6086, 0.2444, 0.5462], ["O", 0.5018, 0.9861, 0.5902], ["P", 0.6352, 0.2135, 0.4234], ["O", 0.5238, 0.1415, 0.9682], ["Al", 0.7937, 0.8076, 0.1137], ["O", 0.7808, 0.2914, 0.6933], ["Al", 0.6317, 0.235, 0.013], ["Al", 0.9739, 0.5032, 0.8934], ["Al", 0.5891, 0.6244, 0.066], ["Al", 0.0676, 0.4472, 0.6949], ["O", 0.677, 0.3415, 0.9198], ["O", 0.751, 0.701, 0.5814], ["O", 0.3328, 0.9576, 0.4761], ["O", 0.5084, 0.8965, 0.3147], ["Al", 0.8787, 0.1432, 0.407], ["O", 0.1613, 0.8666, 0.3071], ["O", 0.8684, 0.1255, 0.2323], ["Al", 0.0512, 0.3612, 0.4724], ["Al", 0.57, 0.8602, 0.9667], ["O", 0.5444, 0.8905, 0.827]]}, "run_times": ["r²SCAN and HSE06 on the channel's crystal in our DFT code (8 atoms): 26 s on 16 vCPUs (Intel Xeon).", "melt and quench of the insulator on the channel with PET-MAD, 10 runs (239 atoms): 562 to 1,714 s each on 16 vCPUs (AMD EPYC, Intel Xeon).", "r²SCAN relaxation of the stack in our DFT code, 10 runs (239 atoms): 91 to 303 s each on 16 vCPUs (AMD EPYC, Intel Xeon).", "melt, quench and vibrations of the glass with PET-MAD, on its energy's gradient, 6 runs (119 atoms): 1,978 to 2,913 s each on 4 vCPUs (Intel Xeon).", "r²SCAN relaxation of the glass in our DFT code, 6 runs (119 atoms): 115 to 256 s each on 16 vCPUs (AMD EPYC).", "levels of the glass in our DFT code, once with HSE06 and twice with dielectric-dependent PBE0, 6 runs (119 atoms): 164 to 231 s each on 16 vCPUs (AMD EPYC)."]}